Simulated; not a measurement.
{"formula": "Ca2Pt4GaSi3", "space_group": "P-4m2", "property": "relaxed structure and formation energy", "method": {"name": "r²SCAN", "program": "our DFT code", "known_error": "On alloys and other crystals with few anions or none in our tests, it missed measured formation enthalpies by 0.05 eV per atom and volumes by 1.5% on average. Its competing phases and elements may have used any of our builds. Put on one zero, their energies agreed within 0.13 meV per atom in nine of ten, but about one magnetic run in fifty ended in another state."}, "notes": ["A learned potential took the relaxation's first steps, and DFT finished it. No distortion of lower symmetry was looked for, except any that an order of spins or orbitals brings, so the crystal may be unstable against one.", "The values with spin–orbit coupling rest on a further run, with no atom moved. All the others leave it out. In our tests on six compounds, our DFT code and VASP differed by 0.01 eV per atom on average in the coupling's effect on the formation energy.", "The hull is built from a list of measured and predicted phases of these elements, in the same method. Most of those were relaxed by a learned potential and then loosely by DFT, which in a few left the potential's cell as it was.", "In our tests the cohesive energies of 22 transition metals missed by 0.4 eV per atom on average, and a compound carries its elements' errors in proportion.", "The states at the Fermi level are averaged over about 0.1 eV.", "A label such as Pt1 counts that element's sites, in the structure's order.", "The formation energy is relative to fcc Ca, fcc Pt, α-Ga and diamond Si.", "Our list of phases has no other structure of this formula, so none was compared."], "values": {"formation_energy_eV_per_atom": -1.006, "energy_above_hull_meV_per_atom": 5, "cohesive_energy_eV_per_atom": 5.38, "band_gap_eV": 0.0, "states_at_fermi_level_per_eV_per_atom": 0.46, "unenhanced_sommerfeld_coefficient_mJ_per_K2_per_mol_of_atoms": 1.09, "density_g_per_cm3": 9.53, "volume_Å3_per_atom": 17.67, "magnetic_order": "none", "formation_energy_with_spin_orbit_eV_per_atom": -0.99, "band_gap_with_spin_orbit_eV": 0.0, "states_at_fermi_level_with_spin_orbit_per_eV_per_atom": 0.49, "dimensions_of_bonding": 3, "is_polar": false, "nearest_neighbours_Å": {"Pt–Si": 2.37, "Pt–Ga": 2.5, "Ca–Pt": 3.18}, "neighbours": {"Ca": "8 Pt (4 at 3.18 and 4 at 3.29 Å), 6 Si (4 at 3.22 and 2 at 3.25 Å) and 2 Ga at 3.25 Å [1 more Si at 3.82 Å]", "Pt1 and Pt2": "4 Si at 2.46 Å, 4 Pt at 2.97 Å and 4 Ca at 3.29 Å", "Pt3": "3 Si (1 at 2.37 and 2 at 2.50 Å), 2 Ga at 2.50 Å and 4 Ca at 3.18 Å", "Ga": "4 Pt at 2.50 Å, 4 Si at 2.97 Å and 4 Ca at 3.25 Å [distorted cuboctahedron]", "Si1": "4 Pt at 2.50 Å, 4 Ga at 2.97 Å and 4 Ca at 3.25 Å [distorted cuboctahedron]", "Si2": "5 Pt (1 at 2.37 and 4 at 2.46 Å) and 4 Ca at 3.22 Å [1 more Ca at 3.82 Å]"}, "shortest_distances_of_other_pairs_Å": {"Si–Si": 3.93}, "lowest_mixture_of_other_formulas": [{"formula": "CaPt2Si2", "space_group": "P4/nmm", "share_of_atoms": 0.5, "formation_energy_eV_per_atom": -1.013, "structure_is_by_analogy": true}, {"formula": "CaPt2GaSi", "space_group": "P4/nmm", "share_of_atoms": 0.5, "formation_energy_eV_per_atom": -1.009, "structure_is_from": "OQMD"}], "energy_above_that_mixture_meV_per_atom": 5}, "structure": {"cell": {"a": 4.198, "c": 10.024}, "sites": [["Ca", "2g", 0, 0.5, 0.2521], ["Pt", "1a", 0, 0, 0], ["Pt", "1b", 0.5, 0.5, 0], ["Pt", "2g", 0, 0.5, 0.635], ["Ga", "1c", 0.5, 0.5, 0.5], ["Si", "1d", 0, 0, 0.5], ["Si", "2g", 0, 0.5, 0.8714]], "relaxed_in": "r²SCAN", "before_relaxation": {"source": "a calculated one from the Alexandria database", "space_group": "P-4m2", "cell": {"a": 4.206, "c": 10.187}, "sites": [["Ca", "2g", 0, 0.5, 0.2516], ["Pt", "1a", 0, 0, 0], ["Pt", "1b", 0.5, 0.5, 0], ["Pt", "2g", 0, 0.5, 0.636], ["Ga", "1c", 0.5, 0.5, 0.5], ["Si", "1d", 0, 0, 0.5], ["Si", "2g", 0, 0.5, 0.87]]}}, "notes_on_the_results": {"notes": ["No lower state came from starting with parallel or opposed spins."]}, "run_times": {"relaxation_and_ground_state": ["The learned potential PET-MAD, first guess at the structure, which DFT may not use (10 atoms): 11 s on 4 vCPUs (Intel Xeon).", "Our DFT code, r²SCAN single point, 9 runs (10 atoms): from 11 s (196 k-points, light settings) to 29 s (196 k-points, spin-polarised, light settings) on 4 vCPUs (AMD EPYC), summing to 2.5 min.", "Our DFT code, r²SCAN single point, 3 runs (20 atoms, spin-polarised, light settings): from 20 s (108 k-points) to 27 s (128 k-points) on 16 vCPUs, summing to 71 s.", "Our DFT code, r²SCAN relaxation, 2 runs (10 atoms): 10 s (256 k-points, 5 steps) and 13 s (486 k-points, 4 steps) on 16 vCPUs (AMD EPYC).", "Our DFT code, r²SCAN single point with band energies (10 atoms, 256 k-points, bands at 126 k-points): 14 s on 16 vCPUs (AMD EPYC).", "Our DFT code, r²SCAN single point with density of states (10 atoms, 147 k-points, 1,176-point k-mesh for the density of states): 27 s on 4 vCPUs (AMD EPYC).", "Our DFT code, r²SCAN+SOC single point with density of states (10 atoms, 147 k-points, 1,176-point k-mesh for the density of states): 37 s on 16 vCPUs (AMD EPYC).", "Together these used 51 vCPU-minutes."]}}